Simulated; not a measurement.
{"formula": "BaZnO2", "space_group": "Cmcm", "property": "Seebeck coefficient against doping and temperature", "of": {"carriers": "holes"}, "method": {"name": "Boltzmann equation at a constant relaxation time, on r²SCAN's bands with spin–orbit coupling", "program": "The DFT code and BoltzTraP2 26.3.1", "known_error": "In our only tests with gaps over 1 eV in r²SCAN, on three oxides and TiCoSb, whose gaps reach 2.2 eV, it fell short of all 14 measured coefficients, typically by a third."}, "notes": ["BoltzTraP2 interpolated the bands from 178 k-points that symmetry leaves distinct, and misses further points near the edges by about 1 meV.", "Each mass is that of one parabolic band with as many holes and the same conductivity or Seebeck coefficient.", "While one sign of carrier conducts, the coefficient depends on how the relaxation time changes with energy, and not on its length. The second set of values has scattering in proportion to the density of states, which in doped crystals missed measurements by more, nearly always falling short, and sometimes had the wrong sign.", "Doping only moves the Fermi level in the static crystal's bands, which is crude at 10²¹ per cm³. Phonon drag and polarons are left out, and whether the crystal can be so doped or so heated isn't calculated.", "The remaining notes are on the crystal's structure and ground state.", "The gap in r²SCAN is typically 20 to 30% too narrow, by our tests."], "caution": "Some of these results are doubtful; see the notes after them.", "structure": {"cell": {"a": 3.478, "b": 11.986, "c": 5.945}, "sites": [["Ba", "4c", 0, 0.3728, 0.25], ["Zn", "4c", 0, 0.1073, 0.25], ["O", "4a", 0, 0, 0], ["O", "4c", 0, 0.691, 0.25]], "relaxed_in": "r²SCAN", "starting_structure": "a calculated one from the Alexandria database"}, "values": {"net_doping_per_cm3": [1e+18, 1e+19, 1e+20, 1e+21], "seebeck_coefficient_microvolt_per_K": {"300 K": [673, 475, 277, 88], "600 K": [738, 540, 342, 151], "900 K": [789, 591, 393, 203]}, "seebeck_coefficient_with_scattering_by_density_of_states_microvolt_per_K": {"300 K": [662, 464, 267, 80], "600 K": [717, 518, 320, 120], "900 K": [748, 550, 351, 152]}, "seebeck_coefficient_by_axis_microvolt_per_K": {"a": {"300 K": [685, 486, 289, 103], "600 K": [772, 574, 377, 193], "900 K": [843, 644, 447, 259]}, "b": {"300 K": [772, 580, 397, 260], "600 K": [1024, 827, 627, 403], "900 K": [1003, 804, 604, 385]}, "c": {"300 K": [671, 473, 275, 84], "600 K": [728, 530, 331, 135], "900 K": [765, 566, 368, 173]}}, "conductivity_over_relaxation_time_1e18_per_ohm_m_s": {"300 K": [0.013, 0.13, 1.3, 12], "600 K": [0.012, 0.12, 1.2, 11], "900 K": [0.011, 0.11, 1.1, 10]}, "conductivity_over_relaxation_time_by_axis_1e18_per_ohm_m_s": {"a": {"300 K": [0.0057, 0.057, 0.57, 5.9], "600 K": [0.0061, 0.061, 0.61, 6.4], "900 K": [0.0068, 0.068, 0.68, 7.2]}, "b": {"300 K": [6.7e-05, 0.00068, 0.0069, 0.13], "600 K": [0.0004, 0.004, 0.042, 0.7], "900 K": [0.0012, 0.012, 0.12, 1.6]}, "c": {"300 K": [0.034, 0.34, 3.4, 31], "600 K": [0.03, 0.3, 3.0, 27], "900 K": [0.025, 0.25, 2.5, 23]}}, "fermi_level_below_the_valence_band_top_eV": {"300 K": [-0.15, -0.09, -0.02, 0.07], "600 K": [-0.34, -0.22, -0.1, 0.05], "900 K": [-0.55, -0.37, -0.19, 0.02]}, "conductivity_mass_in_electron_masses": {"300 K": [2.1, 2.1, 2.1, 2.3], "600 K": [2.3, 2.3, 2.3, 2.5], "900 K": [2.5, 2.5, 2.6, 2.7]}, "seebeck_mass_in_electron_masses": {"300 K": [4.0, 4.0, 3.9, 3.1], "600 K": [3.3, 3.3, 3.3, 3.1], "900 K": [3.3, 3.3, 3.3, 3.3]}, "highest_power_factor_over_relaxation_time_1e10_W_per_m_K2_s": {"300 K": 13, "600 K": 26, "900 K": 43}, "doping_at_that_power_factor_per_cm3": {"300 K": 3e+20, "600 K": 8e+20, "900 K": 1e+21}, "seebeck_coefficient_at_that_power_factor_microvolt_per_K": {"300 K": 173, "600 K": 166, "900 K": 203}, "gap_of_these_bands_eV": 2.82}, "ground_state": {"method": "r²SCAN", "program": "dft", "energy_above_hull_meV_per_atom": 6, "magnetic_order": "none"}, "notes_on_the_results": {"notes": ["The bands have a gap of 2.82 eV, against a gap of 2.82 eV without spin–orbit coupling.", "Within 0.3 eV of their top, the valence bands have maxima at Γ (one valley), at Γ (one valley, 0.18 eV lower) and at Γ (one valley, 0.24 eV lower).", "The values without an axis are for grains of all orientations side by side. It can conduct under 5% as well along b as it does at best, so the coefficient there is of little use.", "The highest power factor is sought among the dopings of 10¹⁷ to 10²¹ per cm³ that give the coefficient the carriers' own sign, and leave the Fermi level within 0.5 eV of the gap. At 900 K it is still rising at one of those limits.", "The remaining notes are on the crystal's structure and ground state.", "The crystal lies 6 meV per atom above another structure of this formula, a measured one (COD 1540010) in space group P3_121."]}, "run_times": {"this_property": ["r²SCAN+SOC single point with band energies, 3 runs (8 atoms, 80 k-points): from 7 s (bands at 27 k-points) to 11 s (bands at 96 k-points) on 16 vCPUs (AMD EPYC), summing to 26 s.", "BoltzTraP2, band interpolation and Boltzmann transport (8 atoms, 8 bands, 178 irreducible k-points): 5 s on 4 vCPUs (AMD EPYC).", "BoltzTraP2, band interpolation and search for valleys (8 atoms, 8 bands, 178 irreducible k-points): 3 s on 4 vCPUs (AMD EPYC).", "Together these used 7.5 vCPU-minutes."]}}